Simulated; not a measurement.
{"formula": "Cs2IrF7", "space_group": "C2/c", "property": "electric field gradients and quadrupole couplings", "method": {"name": "r²SCAN", "program": "dft", "known_error": "These runs use's own PAW data, which differ from the ground state's."}, "notes": ["The gradients are for atoms at rest. Vzz is the tensor's principal value of largest size. A coupling is the size of eQVzz/h, for the isotope's tabulated quadrupole moment Q (Stone, IAEA, INDC(NDS)-0833, 2021). A site's number counts its element's sites in the structure's order.", "Spin–orbit coupling is left out, which can move the gradients at and beside Ir. In our tests it moved some heavy elements' by next to nothing, and Bi's in Bi₂Se₃ by over half.", "The remaining notes are on the crystal's structure and ground state.", "In our tests on compounds of Rh, Ir, Pd, Pt or Au with oxygen or a halogen, the gap in r²SCAN was typically 30 to 50% narrower than HSE06's, which may itself be too wide.", "With spin–orbit coupling a gap in r²SCAN is usually too narrow, so it needn't be nearer the real one than the gap without."], "structure": {"cell": {"a": 14.977, "b": 6.304, "c": 10.453, "beta": 132.1}, "sites": [["Cs", "8f", 0.1705, 0.0387, 0.0836], ["Ir", "4e", 0, 0.4772, 0.25], ["F", "4e", 0, 0.17, 0.25], ["F", "8f", 0.0654, 0.2726, 0.7281], ["F", "8f", 0.0742, 0.3835, 0.1646], ["F", "8f", 0.1584, 0.4722, 0.4888]], "relaxed_in": "r²SCAN", "starting_structure": "a calculated one from the Alexandria database"}, "values": {"sites": {"Cs": {"Vzz_1e21_V_per_m2": 6.03, "asymmetry": 0.53, "isotope": "133Cs", "quadrupole_coupling_size_MHz": 0.5, "highest_NQR_line_MHz": 0.104}, "Ir": {"Vzz_1e21_V_per_m2": -70.7, "asymmetry": 0.1, "Vzz_axis": "towards a neighbouring F", "isotope": "191Ir", "quadrupole_coupling_size_MHz": 1396, "highest_NQR_line_MHz": 699}, "F1": {"Vzz_1e21_V_per_m2": 23.0, "asymmetry": 0.07}, "F2": {"Vzz_1e21_V_per_m2": 23.3, "asymmetry": 0.0}, "F3": {"Vzz_1e21_V_per_m2": 23.8, "asymmetry": 0.06}, "F4": {"Vzz_1e21_V_per_m2": 19.8, "asymmetry": 0.05}}}, "ground_state": {"method": "r²SCAN", "program": "dft", "energy_above_hull_meV_per_atom": 23, "magnetic_order": "none"}, "notes_on_the_results": {"notes": ["By Löwdin's projections in the DFT code, Ir's d orbitals hold 6.48 electrons, and dxy + dx²−y² − (dxz + dyz)/2 − dz² is −1.03, with z along the axis of Vzz. These counts move charge from anions to cations, so they compare only between sites with like neighbours, and to about 0.03 electron. A positive imbalance makes Vzz more positive, but uneven p orbitals, which aren't counted, often outweigh it.", "The gradient at Ir is less sure than the known error says."]}, "run_times": {"this_property": ["r²SCAN single point with electric field gradients (20 atoms, 108 k-points): 47 s on 4 vCPUs (Intel Xeon).", "r²SCAN single point (20 atoms, 108 k-points): 13 s on 16 vCPUs (Intel Xeon).", "Together these used 6.6 vCPU-minutes."]}}